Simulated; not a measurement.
{"material": "amorphous In₅Se₉₅", "nominal_atomic_percent": {"In": 5.0, "Se": 95.0}, "how_its_cells_were_made": "A learned potential (a NEP) cooled 6 melts of about 99 atoms (starting temperature 1200 K) at 0.7 K/ps, under 0.3 GPa, and another, PET-MAD, annealed them. VASP, in r²SCAN+rVV10 without spin, then relaxed each glass's atoms and volume at 0 K. The melts were cooled under a load, which was chosen to bring six trial glasses near their measured densities. So fast a quench leaves more disorder than a real glass has, and the composition may really crystallise or unmix.", "cell": "Number 6 of 6. One cell's values scatter about the glass's.", "atoms_in_the_cell": {"In": 6, "Se": 95}, "structure": {"method": "A learned potential's quench, last relaxed in r²SCAN+rVV10 by our DFT code.", "cubic_cell_side_angstrom": 14.691, "positions_angstrom": {"In": [[0.06, 7.1, 3.45], [14.03, 4.94, 0.68], [12.08, 4.19, 4.18], [0.1, 4.33, 11.7], [12.95, 3.06, 7.25], [2.08, 7.41, 14.32]], "Se": [[0.04, 14.34, 5.15], [4.09, 4.14, 13.95], [9.22, 12.31, 5.74], [4.66, 8.06, 14.04], [11.1, 4.69, 6.53], [12.1, 12.8, 3.29], [3.35, 0.11, 3.63], [0.23, 9.16, 14.17], [0.74, 8.43, 9.09], [1.94, 1.08, 10.62], [1.84, 13.86, 14.18], [6.94, 1.22, 6.47], [5.58, 14.65, 10.58], [12.31, 1.87, 14.47], [7.57, 13.49, 13.55], [13.21, 9.77, 6.36], [9.02, 5.5, 3.25], [12.49, 6.1, 2.46], [2.03, 3.85, 8.52], [5.96, 8.44, 3.76], [1.89, 6.32, 11.86], [4.46, 13.01, 6.18], [7.52, 4.83, 4.89], [9.26, 10.22, 0.02], [12.05, 7.55, 6.3], [12.16, 14.4, 8.09], [1.68, 5.86, 1.68], [9.81, 8.12, 5.86], [11.56, 11.03, 0.01], [3.85, 4.97, 11.85], [10.91, 2.09, 3.21], [9.84, 6.71, 14.63], [1.57, 10.42, 10.1], [14.3, 2.39, 0.92], [2.62, 13.36, 7.63], [14.56, 4.71, 9.06], [3.63, 10.81, 13.93], [9.72, 10.64, 10.57], [13.06, 1.46, 9.34], [11.78, 0.78, 6.07], [6.4, 5.12, 9.44], [10.64, 2.95, 1.03], [9.93, 1.38, 12.15], [0.09, 12.07, 9.37], [1.62, 13.23, 3.74], [8.31, 5.78, 8.28], [7.27, 11.66, 4.59], [10.35, 8.9, 9.11], [5.32, 11.59, 0.73], [11.23, 13.04, 1.11], [6.59, 9.74, 7.36], [9.69, 6.79, 9.93], [14.45, 9.67, 3.31], [9.2, 1.44, 9.75], [4.21, 1.77, 10.26], [8.61, 14.64, 2.82], [5.19, 2.77, 6.78], [14.59, 3.5, 5.1], [3.09, 12.7, 12.62], [6.44, 0.6, 12.78], [4.95, 9.29, 10.55], [4.58, 10.34, 8.48], [1.07, 10.23, 1.42], [6.2, 13.92, 7.48], [9.39, 8.58, 13.12], [9.92, 13.89, 12.7], [2.76, 1.66, 1.96], [4.33, 1.02, 0.32], [3.18, 5.54, 7.38], [6.82, 6.02, 12.61], [10.34, 5.04, 13.14], [10.89, 11.2, 4.5], [14.34, 13.05, 14.21], [6.24, 2.25, 1.03], [4.16, 11.46, 2.78], [7.66, 11.66, 10.01], [4.35, 3.06, 4.59], [12.96, 12.17, 10.86], [6.75, 1.33, 3.13], [6.14, 11.04, 11.67], [0.67, 8.95, 6.8], [9.35, 7.86, 3.58], [5.87, 7.91, 6.05], [13.39, 13.99, 12.27], [4.57, 6.56, 8.99], [5.71, 6.02, 0.04], [0.37, 5.79, 5.7], [3.82, 9.15, 3.1], [8.04, 4.08, 12.75], [1.5, 0.53, 6.78], [9.8, 14.09, 9.08], [1.08, 2.11, 12.57], [13.22, 5.83, 13.09], [5.31, 5.2, 4.09], [7.84, 12.46, 2.43]]}}, "density": {"method": "The volume that VASP's r²SCAN+rVV10 gave after the learned potential's quench.", "known_error": "It was about 4% under the measured density in 32 chalcogenide glasses and films.", "g_per_cm3": 4.29}, "thermal_conductivity": {"method": "Calculated by the harmonic theory of Allen and Feldman, in r²SCAN+rVV10 without spin, by our plane-wave PAW DFT code. That relaxed the cell's atoms again at its volume, to 0.003 eV/Å, and found its force constants by perturbation theory, at 300 eV and Γ. They were interpolated to 4×4×4 wavevectors, with the long-ranged forces of the Born charges. A mode's diffusivity sums its couplings to the others by the heat flux, and we gave that sum's delta function a Gaussian's standard deviation of 0.34 meV, which is four spacings of the lower half of the modes. The modes have Bose–Einstein statistics, and the structure is frozen at every temperature. Anharmonicity, the long free paths of sound waves, any electrons' heat and a film's interfaces are left out.", "known_error": "It usually reads low, and it failed its check on changes. For about 35 chalcogenide glasses and films at room temperature, it gave a median of about 0.75 of the measured value, and 0.6 to 1.15 for eight in ten. Most bulk selenides read about 0.7, as did Ge₂Sb₂Te₅, the best-measured film, while one laboratory's films and two Te-rich glasses mostly read high. It followed the changes among bulk Ge–Ga–Se glasses, but among like tellurides it did worse than assuming none. Other temperatures are unchecked, and many such glasses soften or crystallise below 600 K.", "cautions": ["Some of these results are doubtful; see the notes after them."], "at_300_k_w_per_m_k": 0.129, "along_x_y_and_z_at_300_k_w_per_m_k": [0.137, 0.113, 0.137], "by_temperature_w_per_m_k": {"100 K": 0.119, "150 K": 0.125, "200 K": 0.127, "250 K": 0.128, "300 K": 0.129, "400 K": 0.13, "500 K": 0.13, "600 K": 0.13}, "notes_on_the_results": {"cautions": ["In this cell, some interpolated modes away from Γ are imaginary, and are left out."]}}, "dielectric_response": {"method": "Perturbation theory in r²SCAN+rVV10 by our DFT code, on one shifted k-point, with the ions' part from the harmonic modes at Γ. One soft mode can dominate that part in a cell.", "known_error": "These weren't checked against measurements, and defect levels in a quenched cell's gap can inflate them. In 99 chalcogenide cells the electronic constant was a median 6% above that of a method in VASP, and the static one 9%.", "electronic_dielectric_constant": 7.33, "static_dielectric_constant": 10.3, "mean_born_charges_e": {"In": 2.69, "Se": -0.17}}, "run_times": ["r²SCAN+rVV10 relaxation, perturbation theory with a field and Allen–Feldman sums in our DFT code (101 atoms): 1,332 s on 16 vCPUs (AMD EPYC)."]}